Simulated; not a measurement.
{"formula": "RbFeSeS", "space_group": "C2/m", "property": "altermagnetism and spin splitting", "method": {"name": "r²SCAN+rVV10", "program": "dft", "known_error": "Its classing of a given order agreed with a second analysis for all 137 antiferromagnets in our tests, so it is as sure as the calculated order and structure."}, "notes": ["The remaining notes are on the crystal's structure and ground state.", "Without a U, the gap in r²SCAN+rVV10 of a compound with moments on an open d shell can be several times too narrow.", "r²SCAN+rVV10 can choose the wrong magnetic order, or give one to a crystal that really has none."], "structure": {"cell": {"a": 13.086, "b": 5.508, "c": 7.052, "beta": 120.5}, "sites": [["Rb", "4i", 0.1793, 0, 0.6625], ["Fe", "4g", 0, 0.2444, 0], ["Se", "4i", 0.4831, 0, 0.7189], ["S", "4i", 0.157, 0, 0.127]], "relaxed_in": "r²SCAN+rVV10", "starting_structure": "a calculated one from the Open Quantum Materials Database"}, "values": {"is_altermagnet": false, "largest_spin_moment_within_a_sphere_μB": 3.23}, "ground_state": {"method": "r²SCAN+rVV10", "program": "dft", "energy_above_hull_meV_per_atom": 2, "magnetic_order": "antiferromagnetic"}, "notes_on_the_results": {"notes": ["In the calculated order, spins are opposed in all of the Fe–Fe pairs at 2.69 Å and in all at 2.82 Å. The real crystal's pattern can be another.", "It isn't an altermagnet, since a translation takes one spin's atoms to the other's, which makes the two spins' bands the same at every k-point. None of the orders that were searched is one.", "The remaining notes are on the crystal's structure and ground state.", "The crystal's relaxation began in space group Immm with 8 atoms in the primitive cell, and didn't keep that symmetry."]}}